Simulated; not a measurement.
{"formula": "Tb2Ti2O5S2", "space_group": "I4/mmm", "property": "lattice thermal conductivity", "of": {"temperature_K": 300}, "method": {"name": "the phonons' Boltzmann equation with three-phonon, four-phonon and isotope scattering, and wave-like tunnelling between branches, on forces from r²SCAN", "program": "Our DFT code, phono3py 4.13 and FourPhonon 1.3, with our own scripts for the force constants", "known_error": "In our test of r²SCAN near 300 K on 44 crystals that are bonded in three dimensions, it lay typically 13% above single crystals' measured values and 50% above polycrystals', and one in ten was off by a factor of 2."}, "notes": ["The conductivity is a mean over directions, for the perfect lattice as it is at 0 K, whether or not that survives to this temperature.", "The force constants were fitted to the forces in 80 randomly displaced supercells, with Born charges found by perturbation theory in our DFT code with r²SCAN.", "The strongest bonds set the cubic forces' share, which says little of a loosely held atom.", "The carriers' medians are weighted by the heat that each mode carries, and that of the free path needn't be the product of the other two. These medians follow whichever modes still carry the heat, so more scattering can raise them.", "The carriers' speed along a direction is only its part that way, and the figures that name no direction are of the mean.", "Branches are counted from the lowest at each wavevector.", "The phonons' mesh has 726 wavevectors, and a listed mode's share of the heat is that of all its equivalent wavevectors together. The modes nearest Γ also stand for the longer waves that the mesh misses, so their shares, and those of the lowest frequencies, depend on the mesh.", "Tunnelling between branches is in the conductivity, and is left out of the shares of the heat and of the medians.", "The 4f levels of Tb, which scatter phonons and hold heat in a real crystal, are left out.", "An element's sites are numbered in the order in which the structure lists them.", "Wavevectors q are in the reciprocal axes of the conventional cell.", "Our tests of these vibrations against measurement had no crystal with a partly filled 4f shell in the core.", "The remaining notes are on the crystal's structure and ground state.", "Tb is calculated as trivalent, with its 4f electrons held in the core, so their moment and levels are left out. Its PAW file is pslibrary's, regenerated with an added f projector that was set by agreement with VASP.", "Tb's filled 4f level can really lie above the anions' bands, and narrow the gap greatly."], "values": {"conductivity_W_per_m_K": 6.9, "conductivity_by_axis_W_per_m_K": {"a": 8.5, "b": 8.5, "c": 3.7}, "isotopically_pure_conductivity_W_per_m_K": 6.9, "conductivity_in_100_nm_grains_W_per_m_K": 4.6, "conductivity_by_axis_within_one_100_nm_grain_W_per_m_K": {"a": 6.1, "b": 6.1, "c": 1.6}, "frequency_below_which_heat_is_carried_in_100_nm_grains_cm-1": {"50%": 95, "90%": 353}, "percent_of_heat_by_the_lowest_three_branches_in_100_nm_grains": 43, "lattice_thermal_diffusivity_mm2_per_s": 3.1, "isochoric_heat_capacity_MJ_per_m3_K": 2.26, "heat_carriers": {"median_free_path_nm": 34, "median_speed_km_per_s": 3.1, "median_lifetime_ps": 11, "percent_of_heat_capacity_that_carries_half_the_heat": 0.98}, "heat_carriers_along_the_best_direction": {"median_speed_km_per_s": 2.7, "median_lifetime_ps": 8.9, "percent_of_heat_capacity_that_carries_half_the_heat": 1.0}, "heat_carriers_along_the_worst_direction": {"median_speed_km_per_s": 2.9, "median_lifetime_ps": 44, "percent_of_heat_capacity_that_carries_half_the_heat": 0.04}, "frequency_below_which_heat_is_carried_cm-1": {"50%": 66, "90%": 314}, "percent_of_heat_by_frequency_cm-1": {"0 to 50": 36, "50 to 100": 32, "100 to 150": 7, "150 to 200": 5, "200 to 250": 4, "250 to 300": 6, "300 to 350": 4, "350 to 400": 4, "over 400": 3}, "percent_of_heat_by_branch": {"1": 23, "2": 23, "3": 14, "4": 7, "5": 5, "6": 3, "7 to 33": 25}, "modes_that_carry_the_most_heat": [{"branch": 2, "at": "q = (1/11, 0, 1/3)", "equivalent_wavevectors": 8, "frequency_cm-1": 38, "speed_km_per_s": 3.9, "lifetime_ps": 43, "percent_of_heat": 4.9}, {"branch": 2, "at": "q = (1/11, 0, 0)", "equivalent_wavevectors": 4, "frequency_cm-1": 35, "speed_km_per_s": 4.1, "lifetime_ps": 50, "percent_of_heat": 4.0}, {"branch": 1, "at": "q = (1/11, 0, 0)", "equivalent_wavevectors": 4, "frequency_cm-1": 25, "speed_km_per_s": 3.3, "lifetime_ps": 73, "percent_of_heat": 3.8}, {"branch": 3, "at": "q = (1/11, 0, 1/3)", "equivalent_wavevectors": 8, "frequency_cm-1": 58, "speed_km_per_s": 5.6, "lifetime_ps": 16, "percent_of_heat": 3.7}, {"branch": 1, "at": "q = (0, 0, 1/3)", "equivalent_wavevectors": 2, "frequency_cm-1": 14, "speed_km_per_s": 2.9, "lifetime_ps": 370, "percent_of_heat": 3.5}, {"branch": 2, "at": "q = (0, 0, 1/3)", "equivalent_wavevectors": 2, "frequency_cm-1": 14, "speed_km_per_s": 2.9, "lifetime_ps": 370, "percent_of_heat": 3.5}, {"branch": 3, "at": "q = (1/11, 0, 0)", "equivalent_wavevectors": 4, "frequency_cm-1": 53, "speed_km_per_s": 6.1, "lifetime_ps": 17, "percent_of_heat": 3.0}, {"branch": 1, "at": "q = (1/11, 0, 1/3)", "equivalent_wavevectors": 8, "frequency_cm-1": 29, "speed_km_per_s": 3.0, "lifetime_ps": 40, "percent_of_heat": 2.8}], "heat_capacity_weighted_anharmonic_linewidth_percent_of_frequency": 2.9, "cubic_forces_at_classical_thermal_displacements_percent_of_harmonic": 15, "four_phonon_percent_of_heat_carrying_phonons_scattering": 5, "tunnelling_percent_of_conductivity": 7}, "structure": {"cell": {"a": 3.778, "c": 22.951}, "sites": [["Tb", "4e", 0, 0, 0.3339], ["Ti", "4e", 0, 0, 0.0783], ["O", "2a", 0, 0, 0], ["O", "8g", 0, 0.5, 0.099], ["S", "4e", 0, 0, 0.2046]], "relaxed_in": "r²SCAN", "starting_structure": "a measured one from the Crystallography Open Database"}, "ground_state": {"method": "r²SCAN", "program": "our DFT code", "energy_above_hull_meV_per_atom": 0, "magnetic_order_without_4f_moments": "none"}, "notes_on_the_results": {"notes": ["The conductivity would be 5% higher without four-phonon scattering, and 1% lower in the relaxation-time approximation.", "Our own correction for the longest sound waves, which phono3py's mesh samples poorly, gives 12% of the conductivity.", "The grains' walls are taken to scatter every phonon. The conductivity in grains includes 0.49 W/(m K) of tunnelling, which was calculated again with the walls' scattering added to the modes' widths. The values by axis within one grain include tunnelling.", "Tunnelling isn't calculated again for the mean values without four-phonon scattering and with one isotope of each element, but is held at 0.49 W/(m K).", "By the fitted force constants, the lowest optical mode at Γ is 63 cm⁻¹, moving the atoms mostly perpendicular to c, with 70% of its kinetic energy on Tb, 14% on Ti and 11% on O (11% on O2); and the lowest mode of the waves that double the cell, at the zone-boundary point q = (0, 0, 1), is 34 cm⁻¹, moving the atoms mostly perpendicular to c, with 65% of its kinetic energy on Tb, 13% on S, 11% on Ti and 11% on O (11% on O2). Under 40 cm⁻¹ the fit can be off by tens of cm⁻¹, and can hide a weak instability. A mode can be low because its atoms are heavy, so these shares needn't show which atom is held most loosely.", "A separate calculation of its harmonic spectrum, by frozen waves, found no imaginary mode at its own wavevectors.", "The remaining notes are on the crystal's structure and ground state.", "At its size, the gap in r²SCAN is typically 20 to 40% too narrow, by our tests, and can be under half the real one."]}, "run_times": {"this_property": ["Drawing of randomly displaced supercells: 1 s on 4 vCPUs (AMD EPYC).", "Our DFT code, r²SCAN single point, 70 runs: from 10 s (55 atoms, 2×2×2 k-mesh) to 19 s (55 atoms, 12 k-points) on 16 vCPUs (AMD EPYC), summing to 15 min.", "Our DFT code, r²SCAN single point, 14 runs (33 atoms, 12 k-points): 17 to 23 s each on 4 vCPUs (AMD EPYC), summing to 4.8 min.", "Our DFT code, r²SCAN DFPT permittivity and Born charges with their ground state (11 atoms, 128 k-points, 512-point k-mesh for the field's response in a reduced basis, 1,536-point k-mesh for the sum of the electric susceptibility): 3.9 min on 16 vCPUs (AMD EPYC).", "phono3py and FourPhonon, phonon Boltzmann transport with three-phonon scattering and randomly sampled four-phonon processes, after a fit of force constants to given forces (11 atoms, 726 three-phonon q-points): 4.1 min on 16 vCPUs (AMD EPYC).", "Together these used 6.3 vCPU-hours."]}}